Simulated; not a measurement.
{"formula": "NiMn2Te4", "space_group": "Fd-3m", "property": "magnetic moments under pressure", "method": {"name": "r²SCAN, from cells of slightly less and more volume with the shape and atoms relaxed, at 0 K", "program": "dft", "known_error": "In our tests of r²SCAN on three strongly magnetic metals, the net moment's fall with pressure was within 12% of the measured one in two of them, but three times too small in YFe₂, and in 29 crystals whose d ln m/d ln V was 1 or more, another meta-GGA found no magnetic order in half, and typically differed by a factor of two in the rest."}, "notes": ["The values leave out spin–orbit coupling.", "The remaining notes are on the crystal's structure and ground state.", "r²SCAN can give a metal moments that are too large, or that the real one lacks, and can choose the wrong order."], "values": {"log_moment_slope_with_log_volume": 0.96, "hydrostatic_bulk_modulus_GPa": 51.4}, "structure": {"origin_choice": 2, "cell": {"a": 11.194}, "sites": [["Ni", "8a", 0.125, 0.125, 0.125], ["Mn", "16d", 0.5, 0.5, 0.5], ["Te", "32e", 0.253, 0.253, 0.253]], "relaxed_in": "r²SCAN", "starting_structure": "a calculated one from the Alexandria database"}, "ground_state": {"method": "r²SCAN", "program": "dft", "energy_above_hull_meV_per_atom": 68, "magnetic_order": "ferrimagnetic"}, "notes_on_the_results": {"notes": ["With 2% less and more volume (steps of 0.02 in ln V), and the shape and atoms relaxed, in the same magnetic order, the pressure changes by +1.08 and −0.98 GPa, which is a bulk modulus of 51.4 GPa.", "The integral of the spin density's size, which is 1.45 μB per atom, changes by −1.92% when squeezed and by +1.91% when stretched, so d ln m/d ln V is 0.96. The net moment changes by +0.019 and −0.028 μB per formula unit."]}, "run_times": {"this_property": ["r²SCAN relaxation in a fixed cell, 3 runs (14 atoms, 7×7×7 k-mesh, spin-polarised): from 22 s (2 steps) to 27 s (3 steps) on 16 vCPUs (AMD EPYC), summing to 73 s."]}}